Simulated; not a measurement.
{"formula": "Cu3Zn(OH)6Cl2", "space_group": "R-3m", "property": "phonon spectrum", "method": {"name": "harmonic phonons by finite displacements in r²SCAN", "program": "The DFT code for the forces and phonopy 4.13 for the interpolation, with our own scripts for the force constants and sums", "known_error": "In our tests of r²SCAN on magnetic insulators, mostly with a U, the highest optical frequency at Γ, without any longitudinal shift, was typically 1% from the measured one and at worst 35% (17 crystals), and the entropy, which lacks the spins' part, up to 22% too low (4)."}, "notes": ["The force constants are from frozen waves at 6 distinct wavevectors, on a superlattice that is at least 12 Å across.", "Its magnetic state has less symmetry than its space group, as has any distortion that comes with it, which can split modes, and where it makes two kinds of one named point, the softer is listed.", "The LO–TO splitting is from Born charges and ε∞ found by perturbation theory with PBEsol+U, on the crystal as relaxed in PBEsol+U, with a U of 7 eV on Cu, so the longitudinal modes and the highest frequency are less sure than the rest.", "The optical frequencies at Γ are without the shift of the longitudinal modes.", "The sums over the modes are given whether or not the crystal survives to each temperature, and leave out anharmonicity, thermal expansion and the spins' part.", "An instability between the calculated wavevectors could be missed, as could a weak one to a uniform strain.", "The Debye temperature is that of a Debye spectrum with the same mean frequency, and can lie far from the usual one, which rests on the sound waves.", "The dispersion's lines are in the reciprocal axes of the conventional cell, and run from Γ up to the wave that doubles the primitive cell. A point with * is interpolated, which is least sure for the lowest branches, and can make a real mode imaginary. At ζ = 0 the longitudinal modes have their shift for that direction. The moments make some equivalent directions unlike. Each line is only one of those, and its indices don't say which.", "Wavevectors q are in the reciprocal axes of the conventional cell.", "The remaining notes are on the crystal's structure and ground state.", "r²SCAN can choose the wrong magnetic order, or give one to a crystal that really has none."], "caution": "The crystal's structure or ground state is in some doubt; see the notes after the results.", "values": {"has_imaginary_modes": false, "highest_frequency_cm-1": 3541, "optical_frequencies_at_gamma_cm-1": [88, 88, 108, 109, 118, 120, 121, 140, 151, 163, 164, 165, 208, 210, 236, 239, 290, 293, 336, 341, 364, 365, 381, 393, 435, 458, 460, 460, 460, 480, 482, 502, 503, 735, 741, 776, 788, 792, 907, 913, 951, 973, 977, 984, 986, 3452, 3452, 3458, 3458, 3496, 3503], "highest_longitudinal_frequency_at_gamma_cm-1": 3541, "frequencies_at_zone_boundary_cm-1": {"q = (1/2, 0, 1/2)": [45, 50, 86, 89, 103, 116, 124, 130, 132, 142, 146, 147, 157, 164, 168, 185, 195, 249, 261, 267, 312, 338, 341, 364, 369, 371, 408, 431, 435, 465, 468, 472, 474, 487, 496, 499, 751, 758, 766, 780, 819, 879, 927, 945, 961, 980, 988, 993, 3452, 3455, 3458, 3475, 3504, 3511], "q = (0, 1/2, 1)": [66, 84, 94, 108, 115, 118, 127, 129, 132, 134, 140, 153, 158, 164, 166, 174, 231, 234, 269, 291, 300, 310, 352, 352, 354, 378, 418, 424, 444, 453, 466, 470, 471, 479, 494, 499, 742, 774, 782, 793, 802, 879, 929, 942, 972, 977, 980, 990, 3454, 3458, 3462, 3466, 3511, 3512], "q = (0, 0, 3/2)": [71, 71, 114, 114, 116, 130, 130, 131, 131, 141, 141, 145, 170, 180, 189, 191, 203, 243, 288, 290, 295, 302, 305, 345, 375, 376, 431, 438, 443, 443, 452, 454, 480, 482, 483, 503, 751, 755, 782, 788, 815, 911, 926, 939, 967, 968, 984, 989, 3455, 3455, 3460, 3462, 3510, 3540]}, "dispersion_cm-1": {"(ζ, 0, 0)": {"ζ = 0": [0, 0, 0, 88, 90, 108, 118, 120, 121, 125, 140, 151, 163, 164, 165, 208, 216, 236, 239, 290, 293, 336, 350, 364, 365, 381, 393, 435, 458, 460, 460, 471, 481, 502, 503, 505, 735, 741, 776, 788, 792, 907, 913, 951, 974, 977, 985, 991, 3452, 3455, 3458, 3492, 3496, 3504], "ζ = 3/4*": [59, 80, 95, 96, 111, 120, 126, 130, 135, 135, 142, 148, 159, 174, 176, 191, 204, 252, 267, 275, 303, 319, 327, 352, 373, 377, 424, 426, 440, 456, 460, 467, 478, 481, 489, 502, 748, 753, 781, 796, 808, 894, 925, 943, 965, 974, 985, 991, 3453, 3456, 3460, 3465, 3508, 3527], "ζ = 3/2": [66, 85, 94, 108, 115, 118, 126, 128, 132, 135, 141, 153, 159, 164, 165, 173, 231, 234, 267, 293, 306, 307, 348, 352, 355, 378, 419, 422, 443, 454, 467, 469, 474, 478, 495, 499, 737, 777, 783, 790, 806, 879, 931, 937, 970, 975, 984, 991, 3454, 3456, 3462, 3466, 3510, 3513]}, "(ζ, ζ, 0)": {"ζ = 0": [0, 0, 0, 88, 91, 108, 118, 120, 121, 125, 140, 151, 163, 164, 165, 208, 216, 236, 239, 290, 293, 336, 351, 364, 365, 381, 393, 435, 458, 460, 460, 471, 480, 502, 503, 505, 735, 741, 776, 788, 792, 907, 913, 951, 973, 977, 985, 992, 3452, 3456, 3458, 3492, 3496, 3504], "ζ = 1/3*": [56, 95, 95, 98, 101, 104, 125, 132, 137, 138, 139, 146, 147, 162, 177, 180, 210, 243, 265, 274, 306, 325, 352, 362, 362, 371, 410, 434, 435, 460, 460, 476, 477, 480, 496, 497, 751, 757, 775, 794, 810, 874, 929, 944, 964, 979, 987, 990, 3452, 3454, 3463, 3471, 3508, 3508], "ζ = 1/2": [66, 84, 94, 108, 115, 118, 127, 129, 132, 134, 140, 153, 158, 164, 166, 174, 231, 234, 269, 291, 300, 310, 352, 352, 354, 378, 418, 424, 444, 453, 466, 470, 471, 479, 494, 499, 742, 774, 782, 793, 802, 879, 929, 942, 972, 977, 980, 990, 3454, 3458, 3462, 3466, 3511, 3512]}, "(0, 0, ζ)": {"ζ = 0": [0, 0, 0, 88, 88, 108, 109, 118, 120, 121, 139, 163, 164, 165, 191, 208, 210, 236, 239, 290, 297, 336, 341, 364, 365, 393, 415, 435, 458, 460, 460, 461, 480, 482, 502, 504, 735, 741, 786, 792, 820, 907, 913, 951, 973, 977, 985, 986, 3452, 3452, 3458, 3458, 3503, 3541], "ζ = 3/4*": [50, 51, 94, 98, 99, 115, 116, 117, 132, 132, 151, 151, 152, 177, 193, 200, 201, 256, 259, 275, 293, 324, 329, 366, 369, 370, 431, 433, 451, 451, 456, 458, 481, 482, 492, 504, 742, 747, 785, 791, 818, 908, 918, 946, 969, 972, 984, 989, 3453, 3453, 3459, 3461, 3507, 3540], "ζ = 3/2": [71, 71, 114, 114, 116, 130, 130, 131, 131, 141, 141, 145, 170, 180, 189, 191, 203, 243, 288, 290, 295, 302, 305, 345, 375, 376, 431, 438, 443, 443, 452, 454, 480, 482, 483, 503, 751, 755, 782, 788, 815, 911, 926, 939, 967, 968, 984, 989, 3455, 3455, 3460, 3462, 3510, 3540]}}, "density_of_states": {"bin_width_cm-1": 200, "percent_of_modes": [30, 19, 18, 8, 15, 0, 0, 0, 0, 0, 0, 0, 0, 0, 0, 0, 0, 11]}, "mean_frequency_cm-1": 762, "mean_frequency_by_element_cm-1": {"Cu": 194, "Zn": 166, "O": 454, "H": 1658, "Cl": 146}, "debye_temperature_of_the_mean_frequency_K": 1461, "widest_gap_cm-1": 2457, "branch_groups": [{"branches": 36, "range_cm-1": [0, 505], "kinetic_energy_percent": {"O": 47, "Cu": 25, "Cl": 17}}, {"branches": 5, "range_cm-1": [735, 820], "kinetic_energy_percent": {"H": 94}}, {"branches": 3, "range_cm-1": [874, 951], "kinetic_energy_percent": {"H": 92}}, {"branches": 4, "range_cm-1": [961, 994], "kinetic_energy_percent": {"H": 92}}, {"branches": 6, "range_cm-1": [3451, 3541], "kinetic_energy_percent": {"H": 94}}], "zero_point_energy_meV_per_atom": 141.7, "vibrational_free_energy_meV_per_atom": {"50 K": 141, "100 K": 140, "200 K": 131, "298 K": 117, "600 K": 42, "1000 K": -104}, "vibrational_entropy_J_per_K_mol_atoms": {"50 K": 1.4, "100 K": 4.8, "200 K": 11.5, "298 K": 17.1, "600 K": 29.6, "1000 K": 40.2}, "isochoric_heat_capacity_J_per_K_mol_atoms": {"50 K": 3.0, "100 K": 7.1, "200 K": 12.4, "298 K": 15.6, "600 K": 19.8, "1000 K": 21.7}, "isochoric_specific_heat_at_298_K_J_per_g_K": 0.655, "mean_on_site_force_constant_N_per_m": {"Cu": 204, "Zn": 140, "O": 392, "H": 254, "Cl": 52}, "rms_displacement_along_one_axis_at_298_K_Å": {"Cu": 0.097, "Zn": 0.101, "O": 0.099, "H": 0.158, "Cl": 0.119}, "rms_displacement_along_one_axis_at_0_K_Å": {"Cu": 0.045, "Zn": 0.046, "O": 0.059, "H": 0.132, "Cl": 0.06}, "rms_displacement_by_axis_at_298_K_Å": {"Cu": {"c": 0.105, "perpendicular to c": 0.092}, "Zn": {"c": 0.083, "perpendicular to c": 0.11}, "O": {"c": 0.107, "perpendicular to c": 0.095}, "H": {"c": 0.175, "perpendicular to c": 0.149}, "Cl": {"c": 0.108, "perpendicular to c": 0.124}}}, "structure": {"cell": {"a": 6.863, "c": 13.907}, "sites": [["Cu", "9d", 0.5, 0, 0.5], ["Zn", "3a", 0, 0, 0], ["O", "18h", 0.1265, 0.8735, 0.1067], ["H", "18h", 0.1319, 0.8681, 0.5888], ["Cl", "6c", 0, 0, 0.3112]], "relaxed_in": "r²SCAN", "starting_structure": "a measured one from the Crystallography Open Database"}, "ground_state": {"method": "r²SCAN", "program": "dft", "energy_above_hull_meV_per_atom": 0, "magnetic_order": "antiferromagnetic"}, "notes_on_the_results": {"notes": ["The zone's boundary is listed only where a wave doubles the cell. The softest mode there has 41% of its kinetic energy on Cu, 22% on O, 22% on Zn and 14% on Cl.", "The forces are those of its calculated antiferromagnetic order at 0 K.", "The remaining notes are on the crystal's structure and ground state.", "Learned potentials relaxed some other structures of this formula and put them higher, and DFT didn't calculate them, so one may still be lower.", "A non-collinear magnetic order, of which none was calculated, is likely to be lower.", "In its magnetic order, a distortion strains the crystal by up to 0.3% and shifts atoms by up to 0.02 Å, which is averaged out in the structure that is given.", "Without a U, the gap in r²SCAN of a compound with moments on an open d shell can be several times too narrow."]}, "run_times": {"this_property": ["r²SCAN single point, 247 runs (spin-polarised): from 22 s (36 atoms, 72 k-points) to 91 s (72 atoms, 36 k-points) on 16 vCPUs, summing to 2.9 h.", "PBEsol+U single point, 2 runs (36 atoms, 24 k-points, spin-polarised): 25 to 27 s each on 4 vCPUs (AMD EPYC).", "PBEsol+U single point (36 atoms, 96 k-points, spin-polarised): 22 s on 16 vCPUs (AMD EPYC).", "PBEsol+U search for the lowest filling of the orbitals (36 atoms, 12 k-points, spin-polarised, light settings): 53 s on 4 vCPUs (AMD EPYC).", "PBEsol+U relaxation (36 atoms, 24 k-points, spin-polarised, 7 steps): 19 s on 16 vCPUs (AMD EPYC).", "PBEsol+U single point with band energies, 2 runs (36 atoms, 96 k-points, spin-polarised): 34 s (bands at 33 k-points) and 57 s (bands at 87 k-points) on 16 vCPUs (AMD EPYC).", "PBEsol+U DFPT permittivity and Born charges with their ground state (36 atoms, 40 k-points, further k-points of its own for the field's response, spin-polarised): 60 s on 16 vCPUs (AMD EPYC).", "phonopy, phonon spectrum and thermal properties from given force constants (18 atoms): 7 s on 4 vCPUs (AMD EPYC).", "phonopy, phonon density of states from given force constants (18 atoms): 3 s on 4 vCPUs (AMD EPYC).", "phonopy, phonon dispersion from given force constants (18 atoms): 2 s on 4 vCPUs (AMD EPYC).", "Together these used 47 vCPU-hours."]}}